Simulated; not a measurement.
{"film": "Rh", "face": "Rh(111)", "precursor": "Rh(EtCp)(CO)2", "co_reactants": ["(CH3)3CNH2"], "abbreviations": {"EtCpH": "1-ethylcyclopentadiene, C7H10", "EtCp": "ethylcyclopentadienyl, C7H9"}, "about": "A calculated cycle of thermal atomic layer deposition (ALD), in growth on one face of the film itself, so it says nothing of nucleation on another material. Its values are calculated, and use a measurement only where they say so. The precursor and the process may never have been tried, and volatility wasn't calculated. * marks an adsorbed species, (g) a gas and (s) a solid. Formulas show which atoms are joined, and no multiple bonds.", "caveat": "In rev-vdW-DF2's tests of this slab with Cl, CO and an adatom, a finer k-mesh than the energies' moved an energy of adsorption by up to 0.01 eV (0.6%), a wider cell (where the site was the same) by 0.04 eV (2.1%), and more held layers by 0.06 eV (3.0%), where the percentages are of those energies' mean size. The clean slab has no moment in rev-vdW-DF2, but r²SCAN+rVV10 has a magnetic state that is 3 meV an atom lower, which isn't used.", "series": ["Thermal ALD on Rh(111) with (CH3)3CNH2, in which the metal's precursor changes", "Thermal ALD on Rh(111) from Rh(EtCp)(CO)2, in which the co-reactant changes", "Thermal ALD from Rh(EtCp)(CO)2 and (CH3)3CNH2, in which the film or its face changes"], "conditions": "Rh(EtCp)(CO)2 at 10 Pa for 2 s, then (CH3)3CNH2 at 100 Pa for 10 s, each followed by 5 s in vacuum.", "method": {"slab": "The slab was cut from the crystal at rev-vdW-DF2's lattice (a = 3.811 Å), and is 6.6 Å thick, with its lowest 50% of atoms held.", "dft": "Plane-wave PAW DFT in our DFT code. Each adsorbed fragment and each step was calculated alone on a slab about 11 to 14 Å wide. Learned potentials proposed poses and paths, and rev-vdW-DF2 gave the structures and the adsorbates' harmonic vibrations. r²SCAN+rVV10, optB88-vdW and RPBE are single points on those. optB88-vdW is close kin to rev-vdW-DF2, so their agreement shows little. RPBE has no dispersion, and can leave a molecule unbound on those structures, which acts as a false barrier to its landing, so its kinetics means little for bulky precursors.", "network": "The steps were listed by rule: the loss of each ligand, the scissions of small fragments, chosen transfers of H and of ligands, and the ways to volatile products. A step outside that list may be faster. A metal complex or silane that any of our cycles doses is taken only in the pose in which it lands, even where a step makes it on the face. Some have a form that is lower by 0.2 to about 2 eV, so such a step can be far too slow. A larger ligand breaks down only by the one or two routes that a rough search with the learned potential PET-MAD found easiest, and takes H in one order. That choice matters: for one Ru precursor, adding other cycles' carbon fragments cut the growth 7 to 600 times, and the precursor's own deposition thousands of times.", "rates": "Harmonic transition-state theory, on the adsorbates' own modes less a saddle's lowest, with those under 50 cm⁻¹ raised to that, and ideal gases with their full entropy. There's no tunnelling, and equivalent paths count once. Diffusion and a molecule's landing in its adsorbed state are assumed to have no barrier. An atom joins or leaves a solid, with no barrier, as a bare adatom. On a flat face a lone one usually lies well above the solid, so the last ligand may leave more easily at a real step or island. A metal atom can also do so with one of the face's O, as at a kink, and in a further run with one halogen. Either can give etching, which may or may not be real. Where DFT's layers of a compound film's own elements, or of Al or Zn, gather into islands, atoms also pass straight between those and the solids, which can speed etching as well as growth, though a step's values are a lone adatom's. Other atoms first have to leave theirs.", "simulation": "Our own mean-field rate equations, with 15 sites a nm² and nothing fitted to measurements, ran from the clean face for up to 100 cycles. Residues can go on building up for thousands, so even a growth that isn't marked as still changing may later fall, or stop. By-products never return, one with a metal, Si or B but no C or H leaves no faster than its vapour pressure in that functional allows (where it isn't also a reactant, and the calculated solids and 100 Pa of O2 can make it up; RPBE's is often many powers of ten above the others', and can give false etching), and the face keeps its structure. In a cycle, residues stay on top and block the face, and a solid that their chemical potentials favour is only noted. The precursor was also run by itself, on the steps that all its cycles on this face share, and once more with its metal's carbides, nitrides, oxides and phosphides free to grow and one atomic layer of the film within reach. Any carbon of its own can also become graphite, with no barrier, in a third such run, and in no other. In those three its own O, and its N except on a nitride, are crowded as its other fragments are. No other solid has a surface of its own, so the model can miss the growth of an oxide that ends a real window. The cycles ended sooner only where they repeated exactly, or were very slow to integrate. Any others are marked as still changing if their deposit varied by over 5% plus 0.005 atoms a nm² in the last 30, unless they swing. A swing's mean can depend on the time steps. Bare foreign adatoms that are under 1e-20 a site name no solid, unless the face also holds islands of them, or bare carbon chains.", "crowding": "A fragment's binding weakens as in DFT's layers of it, or of one with the same two or more atoms other than H, and steeply beyond the densest, which a small cell can make too sharp for a large ligand. Any other, and NH3, is raised by the layer's spreading pressure times its van der Waals footprint, and if it's volatile by at most its binding. Any attraction in DFT's layers is left out, unless single atoms gather into islands. A gas with a calculated vapour pressure counts as volatile above 1e-4 Pa, a sharp switch that can itself start or stop the growth. Only this cycle's own layers lend their curves, so another cycle on this face may crowd the same fragment differently. A molecule that may lie on top of the layer takes almost no room, so one that evaporates slowly can pile up past a layer. A metal complex's saddle is raised as its reactants are, and any other by the mean of its two sides. There are no hydrogen bonds between unlike species, so NH3 and H2O are hindered too much. In 5678 of our rev-vdW-DF2 calculations of a fragment or a saddle in a layer of another, made after this rule was chosen, the mean rise was 0.52 eV, and 0.80 eV by this rule, whose mean error was 0.50 eV (77% of the rises' mean size). 40% of those layers were of O, CO, Cl or F, and 75% on pure metals. A full layer can jam, since a step's products need their whole size in it, which can give a false lack of growth. Growth can be very sensitive to those sizes: making one residue 7% smaller cut one cycle's a hundredfold, and giving fragments that differ only in H their own sizes, in place of one, moved some onsets by over 200 K, in several functionals alike. The model also assumes that H crowds only H, that bare metal atoms crowd only each other, that a co-reactant's own O, N, halogen, Si, B, Al or Zn species crowd only each other (but for O beside a halide or oxide precursor), and that all the rest crowd each other. In DFT's layers those groups do crowd each other. The assumption stands in for a real layer's defects and for reactions on top of it, so the groups' amounts can add up to more than a real face holds. One further run has a single group. Where a layer was calculated in two cells, and its lone fragment binds more strongly in the wider one than in the narrower, that gain counts as part of the crowding here, also for the fragments that take its curve, and so isn't in the printed steps."}, "checks_against_measurements": ["This model missed our pass mark against published processes (70% of each outcome right, and temperatures within 50 K, better than guessing their median and 75% in order). So did an earlier version, whose cases guided its changes. It ran at its own doses, on flat faces, and is fitted to no case, but wasn't built blind to any. Growth counted, self-limited or not, at any temperature that the paper tried, unless one foreign solid stayed favoured. The figures are rev-vdW-DF2's. Its new cases are too few for a pass. Of 6 processes that grew the metal, it grew it in 3, but all of those are just old cases with one more dose. In 6 that grew an oxide or a nitride, it grew no metal, but nothing else either. For 7 precursors, its temperatures of decomposition were a mean 219 K from the published ones (42% of the absolute temperature; +162 K with its sign), or 120 K (23%; +40 K) if their carbon can become graphite, against 85 K for guessing their median. Many of the published ones are only upper bounds, and one is disputed. On the old cases, which are no test of the changes, it grew the metal in 19 of the 24 that did (RPBE in 4, and rev-vdW-DF2 in 2 if every adsorbate crowds every other), and wrongly in 3 of the 11 that didn't. It was off by 78 K (16%; +58 K) in 18 lowest reported temperatures of growth, against 47 K for guessing, and by 267 K (50%; +255 K) in 8 of decomposition, or 126 K (24%; +37 K) with graphite, against 86 K. Temperatures outside 50 to 650 °C count as those ends, and without graphite 9 of the 15 precursors didn't decompose below 650 °C. Most of the processes that grew the metal burn the ligands of Ru, Rh or Ir, and none confirms the model's growth from a chloride, or of a silicide or an aluminide.", "Against the tabulated enthalpies of 26 whole reactions of 12 precursors (halides, carbonyls and RuO₄), for each molecule of precursor, the mean absolute error was 1.57 eV (47% of the mean size) in rev-vdW-DF2, 1.59 (47%) in r²SCAN+rVV10, 1.94 (57%) in optB88-vdW and 1.76 (52%) in RPBE. Every one was too far uphill in every method, so the methods' spread doesn't show this error. VASP repeated three of them in all but RPBE, and was a further 0.05 to 0.36 eV uphill (2% to 13% of the error). In rev-vdW-DF2, 93 differences between them of over 0.3 eV (5.1 on average) were 15% off, and 95% had the right sign. So rev-vdW-DF2 missed our pass mark (0.5 eV and 15%). For 3 that burn two precursors' ligands, the mean absolute error was 5.53 eV (8.9% of the mean size) in rev-vdW-DF2, 4.46 (7.1%) in r²SCAN+rVV10, 5.67 (9.1%) in optB88-vdW and 4.88 (7.8%) in RPBE. So rev-vdW-DF2 missed our pass mark (the same).", "Against 15 barriers of small molecules on Ru, Rh, Ir and NiAl, derived from measurements (three are those of functionals that match molecular beams, one of them RPBE), the mean absolute error was 0.41 eV (46% of the mean size) in rev-vdW-DF2, 0.50 (55%) in r²SCAN+rVV10, 0.35 (39%) in optB88-vdW and 0.16 (18%) in RPBE. On average rev-vdW-DF2 put the 7 from the gas 0.56 eV (77%) too low, the 5 splittings on the surface 0.29 eV (31%) too low and the 3 recombinations 0.28 eV (22%) too high. In rev-vdW-DF2, 29 differences between them of over 0.2 eV (0.87 on average) were 58% off, and 86% had the right sign. So rev-vdW-DF2 missed our pass mark (0.2 eV and 25%, with differences under 50% off and 85% right in sign). RPBE met it. Trends between faces are barely tested. No measured case had a halogen, a precursor or a large ligand, or was on Mo or a silicide.", "Against 9 binding energies of H, O and small molecules on Ru, Rh and Ir, derived from measurements, the mean absolute error was 0.33 eV (29% of the mean size) in rev-vdW-DF2, 0.49 (43%) in r²SCAN+rVV10, 0.33 (29%) in optB88-vdW and 0.29 (25%) in RPBE. In rev-vdW-DF2, all of them were too strong. RPBE's error is mostly that of NH₃ and two alkanes, which it binds too weakly or not at all. In rev-vdW-DF2, 7 differences between them of over 0.2 eV (0.61 on average) were 25% off, and 100% had the right sign. So rev-vdW-DF2 missed our pass mark (0.2 eV and 25%, with differences under 50% off and 85% right in sign). Trends between faces are barely tested. No measured case had a halogen, a precursor or a large ligand, or was on Mo or a compound."], "this_network": {"fragments": 125, "steps": {"with a saddle": 183, "with an estimated top": 1}, "layers": 17}, "how_steps_are_given": "Each functional's list is the reaction energy and the barrier (electronic, in eV), and log10 of the rate constant per second at 200, 300 and 400 °C. All are for the bare face, and count from reactants that lie apart, so crowding changes them. A rate is the constant times each reactant's coverage, and a landing's is for one site at its dose's pressure. The bonds and the prefactor are rev-vdW-DF2's, and the prefactor goes with the electronic barrier at 300 °C. The lists of fastest steps rank only scissions, chosen transfers and desorption, and not additions or most other reverse steps, which may be faster.", "cycle": {"simulation": "rev-vdW-DF2's at 400 °C", "outcome": "no growth of Rh, with solid C favoured", "route": "A closed route for one unit of film, which doesn't run at any useful rate. It's pieced together from the commonest steps in any of that simulation's cycles, with a preference for taking up a co-reactant and for ordinary by-products. It builds more of a large ligand than it takes up, by running that ligand's breakdown backwards. That is unlikely to be real, as the listed steps can make few other large molecules.", "net": {"reaction": "Rh(EtCp)(CO)2(g) + 0.4565 (CH3)3CNH2(g) → Rh(s) + 1.196 cyclo[C(CHCH3)CHCHCHCH](g) + 2 HCHO(g) + 0.4565 HCN(g)", "electronic energy, and free energy at 200, 300 and 400 °C with each gas at 1 bar, in eV": {"rev-vdW-DF2": [3.61, 1.72, 1.38, 1.05], "r²SCAN+rVV10": [4.0, 2.11, 1.77, 1.43], "optB88-vdW": [3.53, 1.63, 1.3, 0.96], "RPBE": [3.41, 1.51, 1.18, 0.84]}, "agreement": "The functionals agree on the sign at 300 °C, where they differ by up to 0.59 eV, or 42% of its mean size.", "by_other_methods": {"about": "Enthalpy at 298 K, partly from measurement. The gases and the solid's free atoms are in each method, in Gaussians, with rev-vdW-DF2's vibrations. The atoms condense by their elements' measured enthalpies of sublimation (CRC Handbook, 2000), and a compound forms from its elements in rev-vdW-DF2. It has no spin–orbit coupling, whose lowering of a heavy atom would put deposition further downhill. No rate or simulation uses it. Against the tabulated enthalpies of 12 reductions of gaseous halides and oxides by H₂, the mean absolute error was 0.46 eV (20% of the mean size) in ωB97M-V, 0.55 (23%) in ωB97M(2) and 0.35 (15%) in CCSD(T). So ωB97M-V missed our pass mark (0.5 eV and 15%). On the 26 reactions by which the slabs' methods were checked, the mean absolute error was 0.72 eV (21% of the mean size) in ωB97M-V, 0.85 (25%) in ωB97M(2) and 0.32 (9.4%) in CCSD(T). On the 3 that burn ligands, the mean absolute error was 1.68 eV (2.7% of the mean size) in ωB97M-V, 1.68 (2.7%) in ωB97M(2) and 0.32 (2.1%) in CCSD(T) (on the 1 that gave a value). No scored case had Rh or Ir.", "enthalpy_at_25_°C_eV": {"CCSD(T)": 3.47, "ωB97M-V": 3.07, "ωB97M(2)": 3.85}}}, "doses": [{"dose": "Rh(EtCp)(CO)2", "sum": "Rh(EtCp)(CO)2(g) + 0.1956 CCHCHC(C)CHC* + 3.978 H* → Rh(s) + 1.196 cyclo[C(CHCH3)CHCHCHCH](g) + 2 HCHO(g)", "steps": [{"step": "Rh(EtCp)(CO)2(g) → Rh(EtCp)(CO)2*", "rev-vdW-DF2": [-3.37, 0.0, 3.7, 3.7, 3.6], "r²SCAN+rVV10": [-3.89, 0.0, 3.7, 3.7, 3.6], "optB88-vdW": [-3.41, 0.0, 3.7, 3.7, 3.6], "RPBE": [-1.35, 0.0, 3.7, 3.7, 3.6]}, {"step": "Rh(EtCp)(CO)2* → Rh(EtCp)(CO)* + CO*", "rev-vdW-DF2": [-0.55, 0.04, 12.6, 12.6, 12.7], "r²SCAN+rVV10": [-0.57, 0.02, 12.8, 12.8, 12.8], "optB88-vdW": [-0.49, 0.04, 12.6, 12.6, 12.7], "RPBE": [-0.53, 0.1, 11.9, 12.1, 12.2], "bonds_at_the_saddle": "Rh–C 2.46 Å", "log10_prefactor": 13.0}, {"step": "Rh(EtCp)(CO)* → Rh(EtCp)* + CO*", "rev-vdW-DF2": [-0.06, 0.11, 11.5, 11.7, 11.9], "r²SCAN+rVV10": [-0.08, 0.08, 11.8, 12.0, 12.1], "optB88-vdW": [-0.01, 0.1, 11.6, 11.8, 12.0], "RPBE": [-0.15, 0.06, 12.0, 12.1, 12.2], "bonds_at_the_saddle": "Rh–C 2.71 Å", "log10_prefactor": 12.7}, {"step": "Rh(EtCp)* → Rh(cyclo[C(CHCH3)CHCHCHCH])* + H*", "rev-vdW-DF2": [-0.28, 0.82, 5.4, 6.6, 7.5], "r²SCAN+rVV10": [-0.47, 0.79, 5.7, 6.9, 7.7], "optB88-vdW": [-0.08, 0.92, 4.3, 5.7, 6.8], "RPBE": [0.58, 1.18, 1.5, 3.4, 4.8], "bonds_at_the_saddle": "C–H 1.57 Å", "log10_prefactor": 13.8}, {"step": "Rh(cyclo[C(CHCH3)CHCHCHCH])* → Rh* + cyclo[C(CHCH3)CHCHCHCH]*", "rev-vdW-DF2": [-0.01, 0.33, 9.3, 9.9, 10.3], "r²SCAN+rVV10": [0.01, 0.34, 9.1, 9.8, 10.2], "optB88-vdW": [-0.06, 0.29, 9.7, 10.2, 10.6], "RPBE": [0.03, 0.44, 8.1, 8.9, 9.4], "bonds_at_the_saddle": "Rh–C 2.57 Å", "log10_prefactor": 12.7}, {"step": "CCHCHC(C)CHC* + H* → CCHCHC(CH)CHC*", "times": "0.1956", "rev-vdW-DF2": [0.15, 0.57, 7.1, 8.2, 9.0], "r²SCAN+rVV10": [0.17, 0.61, 6.7, 7.8, 8.6], "optB88-vdW": [0.15, 0.58, 7.1, 8.2, 8.9], "RPBE": [0.29, 0.59, 6.9, 8.1, 8.8], "bonds_at_the_saddle": "C–H 1.59 Å", "log10_prefactor": 13.2}, {"step": "CCHCHC(CH)CHC* + H* → CHCHCHC(CH)CHC*", "times": "0.1956", "rev-vdW-DF2": [0.14, 0.58, 7.1, 8.2, 9.0], "r²SCAN+rVV10": [0.21, 0.62, 6.6, 7.8, 8.6], "optB88-vdW": [0.07, 0.58, 7.1, 8.2, 8.9], "RPBE": [0.1, 0.58, 7.0, 8.1, 8.9], "bonds_at_the_saddle": "C–H 1.59 Å", "log10_prefactor": 13.3}, {"step": "CHCHCHC(CH)CHC* → cyclo[C(CHC)CHCHCHCH]*", "times": "0.1956", "rev-vdW-DF2": [-0.55, 0.62, 6.4, 7.6, 8.4], "r²SCAN+rVV10": [-0.51, 0.68, 5.7, 7.0, 7.9], "optB88-vdW": [-0.66, 0.6, 6.6, 7.7, 8.5], "RPBE": [-0.67, 0.59, 6.7, 7.8, 8.6], "bonds_at_the_saddle": "C–C 1.99 Å", "log10_prefactor": 13.0}, {"step": "cyclo[C(CHC)CHCHCHCH]* + H* → cyclo[C(CHCH)CHCHCHCH]*", "times": "0.1956", "rev-vdW-DF2": [0.0, 0.55, 7.2, 8.3, 9.0], "r²SCAN+rVV10": [0.05, 0.61, 6.6, 7.8, 8.6], "optB88-vdW": [-0.05, 0.56, 7.1, 8.2, 8.9], "RPBE": [-0.02, 0.57, 7.0, 8.1, 8.9], "bonds_at_the_saddle": "C–H 1.59 Å", "log10_prefactor": 13.1}, {"step": "cyclo[C(CHCH)CHCHCHCH]* + H* → cyclo[C(CHCH2)CHCHCHCH]*", "times": "0.1956", "rev-vdW-DF2": [0.0, 0.54, 7.2, 8.3, 9.0], "r²SCAN+rVV10": [0.07, 0.58, 6.7, 7.9, 8.7], "optB88-vdW": [-0.11, 0.54, 7.2, 8.3, 9.0], "RPBE": [-0.12, 0.54, 7.2, 8.2, 9.0], "bonds_at_the_saddle": "C–H 1.61 Å", "log10_prefactor": 13.0}, {"step": "cyclo[C(CHCH2)CHCHCHCH]* + H* → cyclo[C(CHCH3)CHCHCHCH]*", "times": "0.1956", "rev-vdW-DF2": [0.15, 0.75, 5.1, 6.5, 7.5], "r²SCAN+rVV10": [0.24, 0.81, 4.4, 5.9, 7.0], "optB88-vdW": [0.04, 0.75, 5.0, 6.4, 7.4], "RPBE": [-0.04, 0.7, 5.5, 6.9, 7.8], "bonds_at_the_saddle": "C–H 1.34 Å", "log10_prefactor": 13.1}, {"step": "cyclo[C(CHCH3)CHCHCHCH]* → cyclo[C(CHCH3)CHCHCHCH](g)", "times": "1.196", "rev-vdW-DF2": [3.64, 3.64, -19.2, -12.5, -7.9], "r²SCAN+rVV10": [4.16, 4.16, -24.9, -17.2, -11.8], "optB88-vdW": [3.5, 3.5, -17.7, -11.3, -6.8], "RPBE": [1.64, 1.64, 2.0, 5.0, 7.1], "log10_prefactor": 19.4}, {"step": "CO* + H* → HCO*", "times": "2", "rev-vdW-DF2": [1.08, 1.42, -2.7, 0.1, 1.9], "r²SCAN+rVV10": [1.15, 1.45, -3.0, -0.2, 1.7], "optB88-vdW": [1.01, 1.4, -2.5, 0.2, 2.1], "RPBE": [1.15, 1.5, -3.5, -0.7, 1.3], "bonds_at_the_saddle": "C–H 1.19 Å", "log10_prefactor": 12.5}, {"step": "HCO* + H* → HCHO*", "times": "2", "rev-vdW-DF2": [0.52, 0.65, 5.8, 7.1, 8.0], "r²SCAN+rVV10": [0.57, 0.68, 5.3, 6.7, 7.7], "optB88-vdW": [0.43, 0.64, 5.9, 7.2, 8.0], "RPBE": [0.49, 0.63, 6.1, 7.3, 8.2], "bonds_at_the_saddle": "C–H 1.40 Å", "log10_prefactor": 12.8}, {"step": "HCHO* → HCHO(g)", "times": "2", "rev-vdW-DF2": [1.13, 1.13, 6.0, 7.9, 9.3], "r²SCAN+rVV10": [1.4, 1.4, 3.2, 5.6, 7.3], "optB88-vdW": [1.11, 1.11, 6.2, 8.1, 9.4], "RPBE": [0.34, 0.34, 13.0, 13.1, 13.1], "log10_prefactor": 17.9}, {"step": "Rh* → Rh(s)", "reaction_energy_eV": {"rev-vdW-DF2": -1.55, "r²SCAN+rVV10": -1.62, "optB88-vdW": -1.47, "RPBE": -1.36}}]}, {"dose": "(CH3)3CNH2", "sum": "0.4565 (CH3)3CNH2(g) → 0.1957 CCHCHC(C)CHC* + 0.4565 HCN(g) + 3.978 H*", "steps": [{"step": "(CH3)3CNH2(g) → (CH3)3CNH2*", "times": "0.4565", "rev-vdW-DF2": [-1.44, 0.0, 5.0, 4.9, 4.9], "r²SCAN+rVV10": [-1.67, 0.0, 5.0, 4.9, 4.9], "optB88-vdW": [-1.51, 0.0, 5.0, 4.9, 4.9], "RPBE": [-0.32, 0.0, 3.5, 3.2, 2.9]}, {"step": "(CH3)3CNH2* → CH3C(CH2)(CH3)NH2* + H*", "times": "0.4565", "rev-vdW-DF2": [-0.02, 0.64, 6.9, 7.9, 8.6], "r²SCAN+rVV10": [-0.12, 0.6, 7.3, 8.2, 8.9], "optB88-vdW": [0.07, 0.75, 5.7, 6.9, 7.7], "RPBE": [0.28, 0.92, 4.0, 5.5, 6.5], "bonds_at_the_saddle": "C–H 1.52 Å", "log10_prefactor": 13.5}, {"step": "CH3C(CH2)(CH3)NH2* → CH3C(CH)(CH3)NH2* + H*", "times": "0.4565", "rev-vdW-DF2": [-0.26, 0.33, 10.4, 10.8, 11.2], "r²SCAN+rVV10": [-0.33, 0.29, 10.8, 11.2, 11.4], "optB88-vdW": [-0.15, 0.44, 9.2, 9.9, 10.3], "RPBE": [-0.12, 0.47, 8.9, 9.6, 10.1], "bonds_at_the_saddle": "C–H 1.57 Å", "log10_prefactor": 13.7}, {"step": "CH3C(CH)(CH3)NH2* → CH3C(C)(CH3)NH2* + H*", "times": "0.4565", "rev-vdW-DF2": [-0.3, 0.32, 10.7, 11.2, 11.4], "r²SCAN+rVV10": [-0.38, 0.29, 11.0, 11.4, 11.7], "optB88-vdW": [-0.2, 0.39, 9.9, 10.5, 10.9], "RPBE": [-0.22, 0.41, 9.8, 10.4, 10.8], "bonds_at_the_saddle": "C–H 1.53 Å", "log10_prefactor": 14.0}, {"step": "CH3C(C)(CH3)NH2* → CH3C(C)CH3* + NH2*", "times": "0.4565", "rev-vdW-DF2": [-0.24, 1.06, 4.6, 6.4, 7.7], "r²SCAN+rVV10": [-0.32, 1.16, 3.5, 5.5, 6.9], "optB88-vdW": [-0.25, 0.97, 5.5, 7.2, 8.3], "RPBE": [-0.17, 0.96, 5.6, 7.2, 8.4], "bonds_at_the_saddle": "C–N 2.56 Å", "log10_prefactor": 15.7}, {"step": "CH3C(C)CH3* → CH3C(C)CH2* + H*", "times": "0.4565", "rev-vdW-DF2": [0.03, 0.7, 6.5, 7.6, 8.4], "r²SCAN+rVV10": [-0.02, 0.69, 6.7, 7.7, 8.5], "optB88-vdW": [0.11, 0.8, 5.5, 6.8, 7.7], "RPBE": [0.2, 0.86, 4.8, 6.2, 7.2], "bonds_at_the_saddle": "C–H 1.54 Å", "log10_prefactor": 13.8}, {"step": "CH3C(C)CH2* → CH3C(C)CH* + H*", "times": "0.4565", "rev-vdW-DF2": [-0.02, 0.52, 8.8, 9.6, 10.2], "r²SCAN+rVV10": [-0.12, 0.47, 9.4, 10.1, 10.6], "optB88-vdW": [0.09, 0.63, 7.6, 8.6, 9.3], "RPBE": [0.07, 0.61, 7.9, 8.8, 9.5], "bonds_at_the_saddle": "C–H 1.58 Å", "log10_prefactor": 14.2}, {"step": "CH3C(C)CH* → CH3C(C)C* + H*", "times": "0.4565", "rev-vdW-DF2": [0.2, 0.72, 6.6, 7.7, 8.5], "r²SCAN+rVV10": [0.15, 0.72, 6.7, 7.8, 8.6], "optB88-vdW": [0.28, 0.81, 5.7, 7.0, 7.9], "RPBE": [0.26, 0.8, 5.8, 7.1, 8.0], "bonds_at_the_saddle": "C–H 1.63 Å", "log10_prefactor": 14.1}, {"step": "CH3C(C)C* → CH3CC* + C*", "times": "0.4565", "rev-vdW-DF2": [0.06, 1.07, 2.7, 4.6, 6.0], "r²SCAN+rVV10": [-0.09, 1.06, 2.7, 4.7, 6.0], "optB88-vdW": [0.11, 1.07, 2.7, 4.6, 6.0], "RPBE": [0.15, 1.09, 2.4, 4.4, 5.8], "bonds_at_the_saddle": "C–C 2.13 Å", "log10_prefactor": 14.0}, {"step": "CH3CC* → CH3C* + C*", "times": "0.4565", "rev-vdW-DF2": [-0.58, 0.71, 5.2, 6.5, 7.4], "r²SCAN+rVV10": [-0.7, 0.67, 5.6, 6.8, 7.7], "optB88-vdW": [-0.57, 0.7, 5.3, 6.5, 7.4], "RPBE": [-0.54, 0.72, 5.1, 6.4, 7.3], "bonds_at_the_saddle": "C–C 2.32 Å", "log10_prefactor": 12.7}, {"step": "CH3C* → CH2C* + H*", "times": "0.4565", "rev-vdW-DF2": [0.23, 0.87, 4.5, 5.9, 6.9], "r²SCAN+rVV10": [0.14, 0.82, 5.0, 6.4, 7.3], "optB88-vdW": [0.3, 0.96, 3.5, 5.1, 6.2], "RPBE": [0.42, 1.05, 2.5, 4.3, 5.5], "bonds_at_the_saddle": "C–H 1.61 Å", "log10_prefactor": 13.6}, {"step": "CH2C* → CHC* + H*", "times": "0.4565", "rev-vdW-DF2": [0.33, 1.2, 2.2, 4.2, 5.6], "r²SCAN+rVV10": [0.25, 1.17, 2.6, 4.5, 5.8], "optB88-vdW": [0.46, 1.34, 0.8, 3.0, 4.6], "RPBE": [0.49, 1.34, 0.8, 3.0, 4.6], "bonds_at_the_saddle": "C–H 1.48 Å", "log10_prefactor": 14.8}, {"step": "CHC* → CH* + C*", "times": "6/23", "rev-vdW-DF2": [-0.45, 0.87, 3.6, 5.2, 6.3], "r²SCAN+rVV10": [-0.57, 0.85, 3.9, 5.4, 6.5], "optB88-vdW": [-0.45, 0.86, 3.7, 5.2, 6.3], "RPBE": [-0.42, 0.87, 3.6, 5.1, 6.3], "bonds_at_the_saddle": "C–C 2.29 Å", "log10_prefactor": 12.8}, {"step": "CHC* + C* → CCHC*", "times": "0.1956", "rev-vdW-DF2": [0.02, 1.15, 0.9, 3.1, 4.6], "r²SCAN+rVV10": [0.18, 1.31, -0.7, 1.7, 3.4], "optB88-vdW": [-0.04, 1.09, 1.6, 3.6, 5.0], "RPBE": [-0.07, 1.11, 1.4, 3.4, 4.9], "bonds_at_the_saddle": "C–C 2.15 Å", "log10_prefactor": 13.2}, {"step": "NH2* → NH* + H*", "times": "0.4565", "rev-vdW-DF2": [-0.28, 0.91, 5.2, 6.6, 7.6], "r²SCAN+rVV10": [-0.34, 0.91, 5.1, 6.5, 7.6], "optB88-vdW": [-0.22, 0.98, 4.4, 6.0, 7.1], "RPBE": [-0.19, 1.01, 4.0, 5.7, 6.8], "bonds_at_the_saddle": "N–H 1.41 Å", "log10_prefactor": 14.6}, {"step": "NH* → H* + N*", "times": "0.4565", "rev-vdW-DF2": [0.08, 1.17, 2.4, 4.3, 5.7], "r²SCAN+rVV10": [-0.01, 1.18, 2.2, 4.2, 5.6], "optB88-vdW": [0.15, 1.23, 1.8, 3.8, 5.3], "RPBE": [0.13, 1.2, 2.0, 4.0, 5.4], "bonds_at_the_saddle": "N–H 1.46 Å", "log10_prefactor": 14.6}, {"step": "CCHC* + H* → CHCHC*", "times": "0.1956", "rev-vdW-DF2": [-0.23, 0.52, 7.6, 8.6, 9.3], "r²SCAN+rVV10": [-0.19, 0.57, 7.2, 8.2, 9.0], "optB88-vdW": [-0.32, 0.52, 7.6, 8.6, 9.3], "RPBE": [-0.29, 0.52, 7.6, 8.6, 9.3], "bonds_at_the_saddle": "C–H 1.63 Å", "log10_prefactor": 13.2}, {"step": "CHCHC* + C* → CCHCHC*", "times": "0.1956", "rev-vdW-DF2": [-0.54, 0.99, 2.3, 4.2, 5.5], "r²SCAN+rVV10": [-0.39, 1.15, 0.7, 2.8, 4.3], "optB88-vdW": [-0.56, 1.0, 2.2, 4.1, 5.4], "RPBE": [-0.59, 0.99, 2.4, 4.2, 5.5], "bonds_at_the_saddle": "C–C 2.08 Å", "log10_prefactor": 12.9}, {"step": "C* + H* → CH*", "times": "9/23", "rev-vdW-DF2": [-0.28, 0.74, 5.5, 6.9, 7.8], "r²SCAN+rVV10": [-0.17, 0.82, 4.7, 6.2, 7.3], "optB88-vdW": [-0.35, 0.74, 5.5, 6.9, 7.9], "RPBE": [-0.37, 0.73, 5.6, 7.0, 8.0], "bonds_at_the_saddle": "C–H 1.61 Å", "log10_prefactor": 13.4}, {"step": "CCHCHC* + CH* → CHCCHCHC*", "times": "0.1956", "rev-vdW-DF2": [0.42, 1.25, -0.3, 2.0, 3.7], "r²SCAN+rVV10": [0.61, 1.41, -2.0, 0.6, 2.5], "optB88-vdW": [0.27, 1.16, 0.6, 2.8, 4.4], "RPBE": [0.22, 1.1, 1.2, 3.3, 4.8], "bonds_at_the_saddle": "C–C 2.35 Å", "log10_prefactor": 13.0}, {"step": "CHCCHCHC* + C* → CCHCHCCHC*", "times": "0.1956", "rev-vdW-DF2": [-0.24, 1.1, 1.0, 3.1, 4.5], "r²SCAN+rVV10": [-0.23, 1.2, -0.1, 2.2, 3.8], "optB88-vdW": [-0.16, 1.07, 1.3, 3.3, 4.7], "RPBE": [-0.08, 1.08, 1.2, 3.2, 4.7], "bonds_at_the_saddle": "C–C 2.15 Å", "log10_prefactor": 12.7}, {"step": "CCHCHCCHC* + C* → CCHCHC(C)CHC*", "times": "0.1956", "rev-vdW-DF2": [-0.17, 1.01, 2.2, 4.1, 5.4], "r²SCAN+rVV10": [0.02, 1.21, 0.1, 2.4, 4.0], "optB88-vdW": [-0.27, 0.92, 3.2, 4.9, 6.2], "RPBE": [-0.36, 0.86, 3.8, 5.4, 6.6], "bonds_at_the_saddle": "C–C 2.33 Å", "log10_prefactor": 13.0}, {"step": "CH* + N* → HCN*", "times": "0.4565", "rev-vdW-DF2": [0.73, 1.59, -3.6, -0.6, 1.5], "r²SCAN+rVV10": [0.85, 1.72, -5.0, -1.8, 0.5], "optB88-vdW": [0.66, 1.6, -3.7, -0.7, 1.4], "RPBE": [0.63, 1.56, -3.2, -0.3, 1.7], "bonds_at_the_saddle": "C–N 1.80 Å", "log10_prefactor": 13.4}, {"step": "HCN* → HCN(g)", "times": "0.4565", "rev-vdW-DF2": [1.53, 1.53, 0.9, 3.6, 5.5], "r²SCAN+rVV10": [1.79, 1.79, -1.9, 1.4, 3.6], "optB88-vdW": [1.42, 1.42, 2.1, 4.7, 6.4], "RPBE": [0.79, 0.79, 8.8, 10.2, 11.1], "log10_prefactor": 17.1}]}]}, "competing_reactions": {"fastest_steps_of_each_reactant_and_ligand": {"Rh(EtCp)(CO)2*": [{"step": "Rh(EtCp)(CO)2* → Rh(EtCp)(CO)* + CO*", "values": "as above"}, {"step": "Rh(EtCp)(CO)2* → Rh(CO)2* + (EtCp)*", "note": "Its top is the highest of several saddles.", "rev-vdW-DF2": [-0.74, 0.33, 10.4, 10.8, 11.1], "r²SCAN+rVV10": [-0.96, 0.23, 11.5, 11.7, 11.9], "optB88-vdW": [-0.57, 0.37, 10.0, 10.5, 10.9], "RPBE": [-0.05, 0.88, 4.6, 6.0, 7.0], "bonds_at_the_saddle": "Rh–C 2.94 Å", "log10_prefactor": 13.7}, {"step": "Rh(EtCp)(CO)2* → Rh(cyclo[C(CHCH3)CHCHCHCH])(CO)2* + H*", "rev-vdW-DF2": [-0.81, 0.53, 8.9, 9.6, 10.1], "r²SCAN+rVV10": [-1.08, 0.5, 9.3, 9.9, 10.4], "optB88-vdW": [-0.56, 0.62, 8.0, 8.9, 9.5], "RPBE": [0.07, 0.83, 5.7, 7.0, 7.9], "bonds_at_the_saddle": "C–H 1.57 Å", "log10_prefactor": 14.3}, {"step": "Rh(EtCp)(CO)2* → Rh(EtCp)(CO)2(g)", "rev-vdW-DF2": [3.37, 3.37, -16.7, -10.5, -6.2], "r²SCAN+rVV10": [3.89, 3.89, -22.2, -15.1, -10.1], "optB88-vdW": [3.41, 3.41, -17.1, -10.9, -6.5], "RPBE": [1.35, 1.35, 4.8, 7.2, 8.9], "log10_prefactor": 19.1}], "(CH3)3CNH2*": [{"step": "(CH3)3CNH2* → CH3C(CH2)(CH3)NH2* + H*", "values": "as above"}, {"step": "(CH3)3CNH2* → (CH3)3CNH2(g)", "rev-vdW-DF2": [1.44, 1.44, 2.5, 5.0, 6.7], "r²SCAN+rVV10": [1.67, 1.67, 0.0, 3.0, 5.0], "optB88-vdW": [1.51, 1.51, 1.7, 4.4, 6.2], "RPBE": [0.32, 0.32, 13.0, 13.1, 13.1], "log10_prefactor": 17.6}], "(EtCp)*": [{"step": "(EtCp)* → cyclo[C(CHCH3)CHCHCHCH]* + H*", "rev-vdW-DF2": [-0.46, 0.34, 10.3, 10.8, 11.2], "r²SCAN+rVV10": [-0.56, 0.31, 10.7, 11.1, 11.4], "optB88-vdW": [-0.39, 0.43, 9.4, 10.1, 10.5], "RPBE": [-0.27, 0.48, 8.9, 9.7, 10.2], "bonds_at_the_saddle": "C–H 1.42 Å", "log10_prefactor": 13.8}], "CO*": [{"step": "CO* → CO(g)", "rev-vdW-DF2": [2.1, 2.1, -5.7, -1.9, 0.7], "r²SCAN+rVV10": [2.3, 2.3, -7.8, -3.7, -0.8], "optB88-vdW": [2.0, 2.0, -4.6, -1.0, 1.5], "RPBE": [1.58, 1.58, -0.2, 2.7, 4.6], "log10_prefactor": 16.6}, {"step": "CO* → C* + O*", "rev-vdW-DF2": [0.96, 2.8, -16.9, -11.8, -8.2], "r²SCAN+rVV10": [0.79, 2.83, -17.2, -12.1, -8.4], "optB88-vdW": [1.0, 2.84, -17.4, -12.2, -8.5], "RPBE": [1.24, 3.04, -19.5, -13.9, -10.0], "bonds_at_the_saddle": "C–O 1.86 Å", "log10_prefactor": 12.8}]}, "the_precursor_alone": {"about": "One dose and purge of the precursor on the clean face at 400 °C, in rev-vdW-DF2's simulation.", "gases_given_off_less_taken_up_per_nm2": {"H2(g)": 9.5, "CO(g)": 9.3, "Rh(EtCp)(CO)2(g)": -4.7, "cyclo[C(CHCH3)CHCHCHCH](g)": 1.8}, "left_on_each_nm2": {"CCHCHC(C)CHC*": 2.9}, "one_of_its_routes": "Rh(EtCp)(CO)2(g) → Rh(s) + cyclo[C(CHCH3)CHCHCHCH](g) + 2 CO(g) + 1/2 H2(g)", "steps": [{"step": "Rh(EtCp)(CO)2(g) → Rh(EtCp)(CO)2*", "values": "as above"}, {"step": "Rh(EtCp)(CO)2* → Rh(EtCp)(CO)* + CO*", "values": "as above"}, {"step": "Rh(EtCp)(CO)* → Rh(EtCp)* + CO*", "values": "as above"}, {"step": "Rh(EtCp)* → Rh(cyclo[C(CHCH3)CHCHCHCH])* + H*", "values": "as above"}, {"step": "Rh(cyclo[C(CHCH3)CHCHCHCH])* → Rh* + cyclo[C(CHCH3)CHCHCHCH]*", "values": "as above"}, {"step": "cyclo[C(CHCH3)CHCHCHCH]* → cyclo[C(CHCH3)CHCHCHCH](g)", "values": "as above"}, {"step": "CO* → CO(g)", "times": "2", "values": "as above"}, {"step": "2 H* → H2*, with no saddle by assumption", "times": "1/2", "note": "Many starts of H2* fell apart as they relaxed on the learned potential PET-MAD, so the simulation lets it split and rejoin with no saddle, beside any path that has one. DFT didn't test that.", "reaction_energy_eV": {"rev-vdW-DF2": 0.57, "r²SCAN+rVV10": 0.62, "optB88-vdW": 0.53, "RPBE": 0.53}}, {"step": "H2* → H2(g)", "times": "1/2", "rev-vdW-DF2": [0.47, 0.47, 9.4, 10.2, 10.7], "r²SCAN+rVV10": [0.65, 0.65, 7.4, 8.6, 9.3], "optB88-vdW": [0.39, 0.39, 10.3, 10.9, 11.3], "RPBE": [0.22, 0.22, 12.0, 12.3, 12.6], "log10_prefactor": 14.3}, {"step": "Rh* → Rh(s)", "values": "as above"}]}, "by_thermodynamics": {"about": "Each reactant's most favourable overall reaction by itself or with the film, whatever its rate, among the calculated solids and this network's gases, by rev-vdW-DF2's free energy at 300 °C.", "Rh(EtCp)(CO)2": {"reaction": "Rh(EtCp)(CO)2(g) → Rh(s) + 23/4 C(s) + CO2(g) + 9/4 CH4(g)", "electronic energy, and free energy at 200, 300 and 400 °C with each gas at 1 bar, in eV": {"rev-vdW-DF2": [-3.59, -4.76, -4.98, -5.18], "r²SCAN+rVV10": [-3.7, -4.86, -5.08, -5.29], "optB88-vdW": [-3.64, -4.8, -5.02, -5.23], "RPBE": [-2.69, -3.86, -4.08, -4.28]}, "agreement": "The functionals agree on the sign at 300 °C, where they differ by up to 1.00 eV, or 21% of its mean size."}, "(CH3)3CNH2": {"reaction": "(CH3)3CNH2(g) → 5/4 C(s) + 1/2 N2(g) + 11/4 CH4(g)", "electronic energy, and free energy at 200, 300 and 400 °C with each gas at 1 bar, in eV": {"rev-vdW-DF2": [-0.53, -2.19, -2.48, -2.77], "r²SCAN+rVV10": [-0.49, -2.15, -2.44, -2.73], "optB88-vdW": [-0.62, -2.29, -2.58, -2.87], "RPBE": [-0.92, -2.58, -2.88, -3.17]}, "agreement": "The functionals agree on the sign at 300 °C, where they differ by up to 0.44 eV, or 17% of its mean size."}}, "decomposition_in_the_gas": {"method": "Single points in Gaussian bases in our DFT code, on PBE0-D3(BJ) structures, for the single steps that a search with the learned potential OrbMol-v2 found likeliest. Saddles have transition-state theory's rates, and bonds that break without one a ceiling, from rejoining at every collision. The rates are for 10 Pa of the vapour in 100 Pa of N2, and are forward ones alone, so less is lost where the products rejoin. Surfaces, chains and routes of several steps aren't counted, and can be far faster. Against 5 measured rates of silanes' and aluminium alkyls' eliminations at high pressure, the rates were off by a mean factor of 18.1 in ωB97M-V, 19.8 in PBE0-D3(BJ) and 86.0 in r²SCAN-D4. As free-energy barriers, in ωB97M-V, 8 differences between them of over 0.2 eV (0.68 on average) were 29% off, and 100% had the right sign. So ωB97M-V missed our pass mark (tenfold, with differences under 50% off and 85% right in sign). No transition metal's rate was checked, nor the slowing at low pressure. These rates aren't in the simulation.", "Rh(EtCp)(CO)2": {"fastest_at_400_°C": "Rh(EtCp)(CO)2 → Rh(EtCp)(CO) + CO", "log10 of a ceiling on the calculated channels' forward rate per second at 200, 300 and 400 °C": {"ωB97M-V": [-4.7, -0.7, 2.1], "PBE0-D3(BJ)": [-7.9, -3.3, -0.1], "r²SCAN-D4": [-9.3, -4.5, -1.1], "ωB97M(2)": [-7.3, -2.9, 0.3], "CCSD(T)": [-6.4, -2.1, 0.9]}}, "(CH3)3CNH2": {"fastest_at_400_°C": "(CH3)3CNH2 → CH3C(CH3)NH2 + CH3", "log10 of a ceiling on the calculated channels' forward rate per second at 200, 300 and 400 °C": {"ωB97M-V": [-17.9, -11.6, -7.0], "PBE0-D3(BJ)": [-16.1, -9.9, -5.6], "r²SCAN-D4": [-13.8, -7.9, -3.9], "ωB97M(2)": [-18.6, -12.3, -7.6], "CCSD(T)": [-18.3, -11.8, -7.1]}}}}, "simulated_growth": {"about": "Simulated every 25 °C. Growth is the metal's atoms a nm² in the last cycle, and counts from 0.15. It's unlimited, as in chemical vapour deposition, if it's over 30 or if a dose of the precursor by itself still deposits over a quarter as much after 200 to 1,900 s of it, on the shared steps, which lack any traps or routes that this cycle's add. That deposit may then still be changing, by tenfold or more. What one reactant deposits otherwise is named at about that share, and etching is a net loss of the metal. Such rates assume an endless supply of gas. Self-limited growth needn't be saturated, since the cycle may clear the residues that stop a reactant by itself. A window is where growth is self-limited, the metal's share of the deposit is within 9 at.% of the film's, the precursor doesn't go on depositing with its residues, and no foreign solid is named. One is named only if it's favoured at the end of every dose (in unlimited growth, of the precursor's), among the elements and the incomplete set of compounds, nearly all binary, that were calculated. The face also has to hold over one atom a nm² of each of its foreign elements, even if only in whole ligands, so a solid may be favoured within a window too. Of several, the one that gains most for each of its atoms is named, though another may be more stable. Wherever growth passed those tests as self-limited, up to five cycles were also run with the precursor's dose 100 times as long, and likewise with that of any co-reactant with Al or Zn. The precursor's part of a deposit is its metal, and that co-reactant's is all the rest. Unless that part was then under 4.5 atoms a nm², or under 7.5 times the usual growth, whole runs followed with the dose 10 and 100 times as long, and one that swings gives its mean. A rise from one length to the next is steep if each usual dose's length adds over 0.15 atoms a nm², and over a quarter of the usual growth. Growth doesn't count as self-limited where that part passes 45 atoms a nm² (80 for the precursor on a metal, with a co-reactant of Si or B, or with one of Al or Zn where the precursor alone deposits under 0.15) with or after a steep rise, even if it then levels off. Where the hundredfold dose gave under 45, but over 13.5 and over 22.5 times the usual growth, a dose 1,000 times as long was run too, which counts only if its own rise is steep. All those runs start from the clean face, which a longer dose can poison sooner, so a rise can be missed. The amounts are given up to 400 °C, and not for the further runs. All four functionals put every checked deposition from a halide, a carbonyl or RuO4 too far uphill, by about half of its enthalpy's mean size, so a lack of growth, or etching, may be false even where they agree.", "doubt": "The precursor's carbon has no sink in the model's main runs, so any that stays shuts the face, and limits the growth by assumption. A lack of deposition by the precursor alone, or a window's upper end, is therefore no sign that it's stable. In the other limit, if its carbon can also become graphite with no barrier, which may be too easy, the precursor alone first goes on depositing at 325 °C in rev-vdW-DF2. Only bare C atoms and chains become graphite, so any other fragments can jam the face, and delay that by over 100 K. Growth counts as self-limited at 125 °C in RPBE, though it's unlimited at a lower temperature. Only thresholds tell the two apart, so it may still rise in step with the dose.", "rev-vdW-DF2": {"°C": [100, 150, 200, 250, 300, 350, 400], "Rh in a cycle": [0, 0, 0, 0.0071, 0.012, 0.015, 0.028], "Rh from the precursor alone, with no sink for its carbon": [0, 0, 0, 0.0074, 0.013, 0.021, 0.024], "Rh from the precursor alone, if its residues can form solids, and its carbon graphite, with no barrier": [0, 0, 0, 12, 17], "still_changing_in_the_last_cycle": "400 to 450 °C", "C left in broken ligands by its first dose": [15, 20, 20, 20, 20, 20, 20], "at_400_°C_where_the_cycles_give_no_growth": {"left_on_each_nm2": {"CCHCHC(C)CHC*": 2.8, "CCHCHC*": 0.11}, "most_limiting_step": "Rh(EtCp)(CO)2* → Rh(cyclo[C(CHCH3)CHCHCHCH])(CO)2* + H*, in the dose and purge of Rh(EtCp)(CO)2. Its barrier on the bare face is 0.53 eV. Made ten times faster both ways, it raises the growth a few cycles later from 0.028 to 0.16, the most of 11 tried that pile up no residue. Over the last 20 of 200 more cycles the mean growth is 0.034 with that haste, and 0.011 without."}}, "r²SCAN+rVV10": {"outcomes": {"50 to 525 °C": "no growth of Rh, with solid C favoured", "550 to 650 °C": "unlimited growth, with solid C favoured"}, "°C": [100, 150, 200, 250, 300, 350, 400], "Rh in a cycle": [0, 0, 0, 0, 0, 0, 0], "Rh from the precursor alone, with no sink for its carbon": [0.0077, 0, 0, 0, 0, 0, 0], "Rh from the precursor alone, if its residues can form solids, and its carbon graphite, with no barrier": [0.0077, 0, 0, 0, 0.022, 0.068, 7.9], "C left in broken ligands by its first dose": [14, 19, 21, 21, 21, 21, 21], "at_400_°C_where_the_cycles_give_no_growth": {"left_on_each_nm2": {"CCHCHC(C)CHC*": 2.9}, "most_limiting_step": "Rh(EtCp)(CO)2* → Rh(cyclo[C(CHCH3)CHCHCHCH])(CO)2* + H*, in the dose and purge of Rh(EtCp)(CO)2. Its barrier on the bare face is 0.50 eV. Made ten times faster both ways, it raises the growth a few cycles later from 2e-06 to 1.9e-05, the most of 1 tried that pile up no residue. Over the last 20 of 200 more cycles the mean growth is 4.4e-06 with that haste, and 6.3e-07 without."}}, "optB88-vdW": {"outcomes": {"50 to 300 °C": "no growth of Rh, with solid C favoured", "325 °C": "self-limited growth, with solid C favoured", "350 to 650 °C": "unlimited growth, with solid C favoured"}, "°C": [100, 150, 200, 250, 300, 350, 400], "Rh in a cycle": [0.0067, 0.011, 0.038, 0.093, 0.14, 0.2, 0.4], "Rh from the precursor alone, with no sink for its carbon": [0.011, 0.011, 0.029, 0.028, 0.033, 0.053, 0.37], "Rh from the precursor alone, if its residues can form solids, and its carbon graphite, with no barrier": [0.011, 0.011, 0.27, 0.61, 110, 130], "atoms a nm² in a cycle with longer doses of Rh(EtCp)(CO)2": {"325 °C, where a longer dose's amounts are still changing": {"times as long": [1, 10, 100], "Rh": [0.16, 0.36, 1.0]}}, "still_changing_in_the_last_cycle": "225 to 400 °C", "earlier_cycles_that_did_grow_where_the_last_doesn't,_if_ten_or_more": {"225 °C": 30, "250 °C": 50, "275 °C": 63, "300 °C": 86}, "C left in broken ligands by its first dose": [15, 20, 20, 20, 20, 20, 20], "at_300_°C_where_the_cycles_give_no_growth": {"left_on_each_nm2": {"CCHCHC(C)CHC*": 2.9}, "most_limiting_step": "Rh(EtCp)(CO)2* → Rh(EtCp)(CO)* + CO*, in the dose and purge of Rh(EtCp)(CO)2. Its barrier on the bare face is 0.04 eV. Made ten times faster both ways, it raises the growth a few cycles later from 0.13 to 1.1, the most of 11 tried that pile up no residue. Over the last 20 of 200 more cycles the mean growth is 0.19 with that haste, and 0.066 without."}}, "RPBE": {"outcomes": {"50 °C": "no growth of Rh, with solid C favoured", "75 to 100 °C": "unlimited growth, with solid C favoured", "125 °C": "self-limited growth, with solid C favoured", "150 to 650 °C": "unlimited growth, with solid C favoured"}, "°C": [100, 150, 200, 250, 300, 350, 400], "Rh in a cycle": [2.5, 0.6, 8.9, 46, 19, 32, 72], "Rh from the precursor alone, with no sink for its carbon": [1.1, 0.35, 7.7, 10, 9.5, 28, 70], "Rh from the precursor alone, if its residues can form solids, and its carbon graphite, with no barrier": [1.1, 0.47, 120, 1800, 3800, 13000], "atoms a nm² in a cycle with longer doses of Rh(EtCp)(CO)2": {"125 °C, where a longer dose's amounts are still changing": {"times as long": [1, 10, 100], "Rh": [4.7, 0.56, 3.6]}}, "still_changing_in_the_last_cycle": "100 to 325 °C", "C left in broken ligands by its first dose": [0.42, 4.9, 16, 16, 16, 17, 15], "at_50_°C_where_the_cycles_give_no_growth": {"left_on_each_nm2": {"CO*": 6.0, "cyclo[C(CHC)CHCHCHCH]*": 0.55}, "most_limiting_step": "CO* → CO(g), in the dose and purge of Rh(EtCp)(CO)2. Its barrier on the bare face is 1.58 eV. Made ten times faster both ways, it raises the growth a few cycles later from 0.032 to 0.18, the most of 7 tried that pile up no residue. Over the last 20 of 200 more cycles the mean growth is 0.14 with that haste, and 0.032 without."}}, "rev-vdW-DF2, if every adsorbate crowds every other": {"50 to 300 °C": "no growth of Rh, with solid C favoured", "325 to 350 °C": "self-limited growth, with solid C favoured", "375 to 650 °C": "unlimited growth, with solid C favoured"}}, "one_simulated_cycle": {"about": "Cycle 100 of rev-vdW-DF2's simulation at 400 °C, on each nm². Only the largest amounts are given.", "doses": [{"dose": "Rh(EtCp)(CO)2", "gases_given_off_less_taken_up": {"CO(g)": 0.056, "Rh(EtCp)(CO)2(g)": -0.028, "cyclo[C(CHCH3)CHCHCHCH](g)": 0.028, "H2(g)": 0.013}, "left_after_its_purge": {"CCHCHC(C)CHC*": 2.8, "CCHCHC*": 0.11}}, {"dose": "(CH3)3CNH2", "gases_given_off_less_taken_up": {}, "left_after_its_purge": {"CCHCHC(C)CHC*": 2.8, "CCHCHC*": 0.11}}]}, "simulated_window_up_to_400_°C": {"rev-vdW-DF2": "none", "r²SCAN+rVV10": "none", "optB88-vdW": "none", "RPBE": "none", "agreement": "No functional has one.", "rev-vdW-DF2, if every adsorbate crowds every other": "none", "self-limited growth, without the window's other conditions": {"rev-vdW-DF2": "none", "r²SCAN+rVV10": "none", "optB88-vdW": "325 °C", "RPBE": "125 °C"}}}